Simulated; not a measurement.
{"formula": "LaYRhPt", "space_group": "Amm2", "property": "orbital make-up of the electronic states", "method": {"name": "r²SCAN, with Löwdin's projections of the states", "program": "our DFT code", "known_error": "In our tests on 61 crystals, our DFT code and VASP agreed within 0.05 eV on a centre and 1 point on a share nine times in ten, but another choice of orbitals often changes a share by 10 to 60% of itself, and typically moves a centre by 0.1 eV, or by 0.3 for an early metal's d and 0.7 for a metal's p."}, "notes": ["Our DFT code projects the states on free atoms' orbitals, made orthogonal by Löwdin's method, and our own script averages over energy, so counts and shares are approximate.", "A shell's centre is the mean energy of the middle 80% of its filled states, over all its element's atoms, and its marks are the means around their 10% and 90% points. Its count includes its share of the bonds, so a formally empty shell has one too.", "Energies are from the Fermi level, and states are counted down to −12 eV, or −17 for La 5d and Y 4d. A shell may have gaps between its marks, so its centre is a mean and needn't be a level. Weight in a distant band can pull a mark far out, and the centre too.", "Densities of states are of both spins, and are converged to about 5%, except beside narrow peaks and in dips. Those at the Fermi level are averaged over about 0.1 eV, so beside a steep edge they take in its tail.", "The rest of the states lies in shells that aren't named, such as most elements' outer s, or in no orbital, as between the atoms. Most metals' empty p shells aren't projected on, so their neighbours' counts and shares take in part of that weight.", "The d shells of La and Y are wide enough to take in part of the neighbours' states, so their weight in the filled states and at the Fermi level can be too high.", "The f shell of La is empty in the free atom, so its count is mixed in from other states, and its weight in the filled states and at the Fermi level depends much on the projection.", "These states are calculated without spin–orbit coupling, which would split Pt 5d."], "values": {"filled_shells": {"La 5d": {"electrons_per_atom": 2.2, "centre_eV": -2.66, "lower_mark_eV": -4.4, "upper_mark_eV": -0.6}, "La 4f": {"electrons_per_atom": 0.2, "centre_eV": -2.17, "lower_mark_eV": -3.8, "upper_mark_eV": -0.6}, "Y 4d": {"electrons_per_atom": 1.8, "centre_eV": -2.43, "lower_mark_eV": -4.4, "upper_mark_eV": -0.4}, "Rh 4d": {"electrons_per_atom": 8.5, "centre_eV": -2.2, "lower_mark_eV": -3.7, "upper_mark_eV": -1.3}, "Pt 5d": {"electrons_per_atom": 9.0, "centre_eV": -3.49, "lower_mark_eV": -4.2, "upper_mark_eV": -2.0}}, "states_at_the_fermi_level_per_eV_per_atom": 0.54, "mean_states_per_eV_per_atom_in_ranges_from_the_fermi_level": {"−1.5 to 0 eV": 0.54, "−0.3 to 0 eV": 0.44, "0 to 0.3 eV": 0.63, "0 to 1.5 eV": 0.71}, "shares_at_the_fermi_level_percent": {"Y 4d": 32, "La 5d": 28, "Rh 4d": 9, "Pt 5d": 4, "La 4f": 3, "the rest": 23}, "states_at_the_fermi_level_per_eV_per_atom_of_its_element": {"La 5d": 0.6, "La 4f": 0.062, "Y 4d": 0.69, "Rh 4d": 0.2, "Pt 5d": 0.096}}, "structure": {"cell": {"a": 4.452, "b": 3.897, "c": 10.596}, "sites": [["La", "2a", 0, 0, 0], ["Y", "2b", 0.5, 0, 0.2829], ["Rh", "2a", 0, 0, 0.7446], ["Pt", "2b", 0.5, 0, 0.5662]], "relaxed_in": "r²SCAN", "starting_structure": "a calculated one from the Alexandria database"}, "ground_state": {"method": "r²SCAN", "program": "our DFT code", "energy_above_hull_meV_per_atom": 34, "magnetic_order": "none"}, "notes_on_the_results": {"notes": ["Within 1.5 eV of the Fermi level the density of states, per eV and atom and averaged over about 0.1 eV, is highest (1.04) at −1.05 eV. Within 1.5 eV of the Fermi level it is lowest (0.20) at −0.70 eV."]}, "run_times": {"this_property": ["Our DFT code, r²SCAN single point with density of states (4 atoms, 800 k-points, 4,860-point k-mesh for the density of states): 29 s on 16 vCPUs (AMD EPYC)."]}}